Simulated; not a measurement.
{"formula": "BaSr2TeO6", "space_group": "R-3", "property": "electric field gradients and quadrupole couplings", "method": {"name": "r²SCAN", "program": "dft", "known_error": "In our tests on 74 crystals, 83 quadrupole couplings of various elements lay typically 10% from the measured ones, and within 25% four times in five, though small ones can be far off."}, "notes": ["The gradients are for atoms at rest. Vzz is the tensor's principal value of largest size. A coupling is the size of eQVzz/h, for the isotope's tabulated quadrupole moment Q (Stone, IAEA, INDC(NDS)-0833, 2021).", "Spin–orbit coupling is left out, which can move the gradients at and beside Te. In our tests it moved some heavy elements' by next to nothing, and Bi's in Bi₂Se₃ by over half.", "The remaining notes are on the crystal's structure and ground state.", "The gap in r²SCAN is typically 20 to 30% too narrow, by our tests."], "structure": {"cell": {"a": 6.234, "c": 14.43}, "sites": [["Ba", "3a", 0, 0, 0], ["Sr", "6c", 0, 0, 0.2692], ["Te", "3b", 0, 0, 0.5], ["O", "18f", 0.0247, 0.2636, 0.5789]], "relaxed_in": "r²SCAN", "starting_structure": "a calculated one from the Open Quantum Materials Database"}, "values": {"sites": {"Ba": {"Vzz_1e21_V_per_m2": 11.5, "asymmetry": 0.0, "isotope": "137Ba", "quadrupole_coupling_size_MHz": 65.8, "highest_NQR_line_MHz": 32.9}, "Sr": {"Vzz_1e21_V_per_m2": 6.29, "asymmetry": 0.0, "isotope": "87Sr", "quadrupole_coupling_size_MHz": 46.4, "highest_NQR_line_MHz": 7.73}, "Te": {"Vzz_1e21_V_per_m2": -1.18, "asymmetry": 0.0}, "O": {"Vzz_1e21_V_per_m2": 10.2, "asymmetry": 0.23, "Vzz_axis": "towards a neighbouring Te", "isotope": "17O", "quadrupole_coupling_size_MHz": 6.29, "highest_NQR_line_MHz": 1.87}}}, "ground_state": {"method": "r²SCAN", "program": "dft", "energy_above_hull_meV_per_atom": 97, "magnetic_order": "none"}, "notes_on_the_results": {"notes": ["By Löwdin's projections, O's p orbital along the axis of Vzz holds 1.50 electrons, and the two across it 1.77 each on average. These counts move charge from anions to cations, so they compare only between sites with like neighbours, and to about 0.03 electron. In our tests such counts followed large changes of a gradient, but not always those of about 10%."]}, "run_times": {"this_property": ["r²SCAN single point with electric field gradients (10 atoms, 6×6×6 k-mesh): 13 s on 4 vCPUs (Intel Xeon).", "r²SCAN single point (10 atoms, 6×6×6 k-mesh): 18 s on 4 vCPUs (Intel Xeon).", "Together these used 2.1 vCPU-minutes."]}}